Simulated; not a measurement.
{"formula": "CrVO2Br2", "space_group": "Pmm2", "property": "magnetic ground state among collinear orders", "method": {"name": "r²SCAN+U+rVV10 (U = 1 eV on Cr and 1 eV on V)", "program": "dft", "known_error": "On oxides and halides with a U in our tests, it told rightly whether a magnet has a net moment or is an antiferromagnet in 158 of 184, missed measured ordered moments by 0.3 μB on average, and gave an order to 10 of 11 that really have none. Its competing phases and elements may have used any of our builds. Put on one zero, their energies agreed within 0.13 meV per atom in nine of ten, but about one magnetic run in fifty ended in another state."}, "notes": ["The moments are spins alone, and a site's is that within a sphere whose radius is about 0.4 of its atom's shortest bond.", "In our tests on oxides, the gap in r²SCAN with a U missed measured ones by 0.5 eV on average, and was about as often too wide as too narrow."], "caution": "Some of these results are doubtful; see the notes after them.", "values": {"magnetic_order": "ferromagnetic", "kind_of_order_is_decided_in_this_method": false, "net_moment_μB_per_formula_unit": 5.0, "magnetisation_T": 0.55, "site_moments_μB": {"Cr": 2.47, "V": 1.54}, "list_of_orders": [{"order": "parallel spins", "energy_meV_per_magnetic_atom": 0}, {"order": "spins opposed in none of the Cr–V pairs at 3.07 Å, none of the Cr–Cr pairs at 3.82 Å, none of the V–V pairs at 3.82 Å and all of the Cr–V pairs at 7.07 Å", "energy_meV_per_magnetic_atom": 0.4}, {"order": "spins opposed in 1/4 of the Cr–V pairs at 3.07 Å, none of the Cr–Cr pairs at 3.82 Å, none of the V–V pairs at 3.82 Å and 3/4 of the Cr–V pairs at 7.07 Å", "energy_meV_per_magnetic_atom": 2.8}, {"order": "spins opposed in half of the Cr–V pairs at 3.07 Å, all of the Cr–Cr pairs at 3.82 Å, all of the V–V pairs at 3.82 Å and half of the Cr–V pairs at 7.07 Å", "energy_meV_per_magnetic_atom": 13.7}, {"order": "Cr opposed to V (spins opposed in all of the Cr–V pairs at 3.07 Å, none of the Cr–Cr pairs at 3.82 Å, none of the V–V pairs at 3.82 Å and all of the Cr–V pairs at 7.07 Å)", "energy_meV_per_magnetic_atom": 13.7}]}, "structure": {"cell": {"a": 3.352, "b": 3.821, "c": 8.313}, "sites": [["Cr", "1a", 0, 0, 0], ["V", "1d", 0.5, 0.5, 0.2063], ["O", "1b", 0, 0.5, 0.0561], ["O", "1c", 0.5, 0, 0.1445], ["Br", "1b", 0, 0.5, 0.4321], ["Br", "1c", 0.5, 0, 0.7804]], "relaxed_in": "r²SCAN+U+rVV10 (U = 1 eV on Cr and 1 eV on V)", "starting_structure": "a calculated one from the Open Quantum Materials Database"}, "ground_state": {"method": "r²SCAN+U+rVV10", "program": "dft", "energy_above_hull_meV_per_atom": 43}, "notes_on_the_results": {"notes": ["By their coarse meshes of k-points, the list's energies can be several meV off.", "The magnetic order is undecided, since the lowest states are too close to rank with confidence. One of them has opposed spins and no net moment, and the values are for another. The pairs that O bridges at over 140° are Cr–O–Cr at 3.82 Å (153°); and V–O–V at 3.82 Å (150°).", "This is the lowest state found from 11 collinear starts. The list's distances and energies, per Cr or V atom, are from rougher runs with fewer k-points, on the structure relaxed from parallel spins. With the full k-points, and relaxed only where that promised a gain, the best other state lies 0.4 meV per Cr or V atom higher. In the rougher runs, an opposed order at +2.8 meV per Cr or V atom has a gap in r²SCAN+U+rVV10 that is 0.20 eV wider than parallel spins'. The list leaves out further states, from +6.6 up.", "The electrons with a U may settle in several states, and this is the lowest that a search found in this cell."]}}